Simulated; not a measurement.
{"formula": "Na4MgGe2S6", "space_group": "C2", "property": "relaxed structure and formation energy", "method": {"name": "r²SCAN", "program": "dft", "known_error": "On compounds other than oxides and halides in our tests, it missed measured formation enthalpies by 0.06 eV per atom and volumes by 1.6% on average. Its competing phases and elements may have used any of our builds. Put on one zero, their energies agreed within 0.13 meV per atom in nine of ten, but about one magnetic run in fifty ended in another state."}, "notes": ["A learned potential took the relaxation's first steps, and DFT finished it. No distortion of lower symmetry was looked for, except any that an order of spins or orbitals brings, so the crystal may be unstable against one.", "The hull is built from a list of measured and predicted phases of these elements, in the same method. Most of those were relaxed by a learned potential and then loosely by DFT, which in a few left the potential's cell as it was.", "A label such as Na1 counts that element's sites, in the structure's order.", "The formation energy is relative to bcc Na, hcp Mg, diamond Ge and orthorhombic S₈.", "Our list of phases has no other structure of this formula, so none was compared.", "The gap in r²SCAN is typically 20 to 30% too narrow, by our tests."], "values": {"formation_energy_eV_per_atom": -1.148, "energy_above_hull_meV_per_atom": 0, "cohesive_energy_eV_per_atom": 3.57, "band_gap_eV": 3.02, "gap_is_direct": false, "least_direct_gap_eV": 3.03, "density_g_per_cm3": 2.73, "volume_Å3_per_atom": 21.27, "magnetic_order": "none", "dimensions_of_bonding": 3, "is_polar": true, "nearest_neighbours_Å": {"Ge–S": 2.21, "Mg–S": 2.66, "Na–S": 2.8}, "neighbours": {"Na1": "6 S (2 at 2.93, 2 at 2.99 and 2 at 3.06 Å) [NaS₆ octahedron, angles 77 to 107°]", "Na2": "6 S (2 at 2.86, 2 at 2.97 and 2 at 3.01 Å) [NaS₆ octahedron, angles 86 to 103°]", "Na3": "6 S (2 at 2.80, 2 at 2.87 and 2 at 2.92 Å) [NaS₆ octahedron, angles 82 to 104°]", "Na4": "6 S (4 at 2.87 and 2 at 2.94 Å) [NaS₆ octahedron, angles 80 to 103°]", "Mg": "6 S (2 at 2.66, 2 at 2.68 and 2 at 2.70 Å) [MgS₆ octahedron, angles 83 to 97°]", "Ge": "3 S (2 at 2.21 and 1 at 2.24 Å) and 1 Ge at 2.39 Å [GeS₃, with angles of 107, 113 and 115°]", "S1, S2 and S3": "1 Ge at 2.21 to 2.24 Å, 1 Mg at 2.66 to 2.70 Å and 4 Na at 2.80 to 3.06 Å"}, "shortest_distances_of_other_pairs_Å": {"Mg–Ge": 3.31, "Na–Ge": 3.31, "Na–Na": 3.61, "Na–Mg": 3.9}, "lowest_mixture_of_other_formulas": [{"formula": "Na4Ge2S5", "space_group": "P-1", "share_of_atoms": 0.846, "formation_energy_eV_per_atom": -1.043, "structure_is_by_analogy": true}, {"formula": "MgS", "space_group": "Fm-3m", "share_of_atoms": 0.154, "formation_energy_eV_per_atom": -1.677, "structure_is_from": "the Materials Project"}], "energy_above_that_mixture_meV_per_atom": -8}, "structure": {"cell": {"a": 7.443, "b": 11.422, "c": 6.795, "beta": 106.76}, "sites": [["Na", "2a", 0, 0, 0], ["Na", "2a", 0, 0.3159, 0], ["Na", "2a", 0, 0.675, 0], ["Na", "2b", 0, 0.8491, 0.5], ["Mg", "2b", 0, 0.4843, 0.5], ["Ge", "4c", 0.1674, 0.162, 0.5556], ["S", "4c", 0.2224, 0.5059, 0.2551], ["S", "4c", 0.2276, 0.6522, 0.7173], ["S", "4c", 0.2345, 0.3296, 0.7324]], "relaxed_in": "r²SCAN", "before_relaxation": {"source": "a guess, made by putting other elements into another crystal's structure, and relaxing or resizing it with learned potentials", "space_group": "C2", "cell": {"a": 7.447, "b": 11.429, "c": 6.793, "beta": 106.85}, "sites": [["Na", "2a", 0, 0, 0], ["Na", "2a", 0, 0.3176, 0], ["Na", "2a", 0, 0.6752, 0], ["Na", "2b", 0, 0.8495, 0.5], ["Mg", "2b", 0, 0.4848, 0.5], ["Ge", "4c", 0.1679, 0.1624, 0.5553], ["S", "4c", 0.2219, 0.5064, 0.2551], ["S", "4c", 0.227, 0.6523, 0.7175], ["S", "4c", 0.235, 0.3298, 0.7324]]}}, "notes_on_the_results": {"notes": ["Through their 6 S, Na1 and Na2 each share edges with 8 Na and 2 Mg, and corners with 2 Na (Na–S–Na 166 to 174°), 2 Mg and 6 Ge. Through its 6 S, Na3 shares edges with 8 Na, 2 Mg and 2 Ge, and corners with 2 Na (Na–S–Na 171°), 2 Mg and 2 Ge. Through its 6 S, Na4 shares edges with 6 Na, 3 Mg and 2 Ge, and corners with 6 Na (Na–S–Na 166 to 174°) and 2 Ge. Through its 6 S, Mg shares edges with 9 Na and 2 Ge, and corners with 6 Na and 2 Ge. Through its 3 S, Ge shares edges with 2 Na and 1 Mg, and corners with 8 Na and 1 Mg.", "The relaxed crystal is itself among the listed phases, one built by analogy with a form of Na₄MgGe₂Se₆.", "No moments survive from a start with parallel spins.", "The band gap is indirect, from a point near k = (0.32, 0, 0.19) to the zone-boundary point k = (0, 0, 0.5). The least direct gap lies at a point near k = (0.25, 0, 0.32). Here k is in the reciprocal axes of the conventional cell."]}, "run_times": {"relaxation_and_ground_state": ["The learned potential PET-MAD, first guess at the structure, which DFT may not use (13 atoms): 14 s on 4 vCPUs (AMD EPYC).", "r²SCAN single point, 2 runs (13 atoms): 23 s (36 k-points, spin-polarised) and 34 s (150 k-points) on 4 vCPUs (Intel Xeon).", "r²SCAN relaxation (13 atoms, 36 k-points, 4 steps): 23 s on 4 vCPUs (Intel Xeon).", "r²SCAN single point with band energies (13 atoms, 36 k-points, bands at 66 k-points): 14 s on 16 vCPUs (Intel Xeon).", "r²SCAN single point with band energies, 2 runs (13 atoms, 36 k-points): 21 s (bands at 11 k-points) and 26 s (bands at 18 k-points) on 4 vCPUs (Intel Xeon).", "Together these used 13 vCPU-minutes."]}}